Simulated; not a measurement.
{"step": "NH3* → NH2* + H*", "face": "RhAl(110)", "about": "Part of a network of reactions for the thermal atomic layer deposition of RhAl on itself. The slab was cut from the crystal at rev-vdW-DF2's lattice (a = 2.990 Å), and is 6.4 Å thick, with its lowest 50% of atoms held and Al and Rh outermost. In rev-vdW-DF2 it had the lowest surface energy of 8 endings of 5 low-index faces that aren't polar, each in its smallest cell, at chemical potentials midway between those of the film's equilibria with its two neighbouring solids. In rev-vdW-DF2's tests of this slab with Cl, CO and an adatom, a finer k-mesh than the energies' moved an energy of adsorption by up to 0.04 eV (2.3%), a wider cell (where the site was the same) by 0.009 eV (0.5%), and more held layers by 0.06 eV (3.7%), where the percentages are of those energies' mean size.", "method": "Plane-wave PAW DFT in our DFT code. rev-vdW-DF2 made the structures and vibrations, from starts that learned potentials proposed, and r²SCAN+rVV10, optB88-vdW and RPBE are single points on those structures. optB88-vdW is close kin to rev-vdW-DF2, so their agreement shows little, and RPBE has no dispersion, so it binds large fragments too weakly. A star marks what is adsorbed. Each fragment is alone in its cell on a clean face, where a film that grows is crowded and rough. Energies are electronic, with no zero-point energy unless they say so. The slab is Al32Rh32, with its lowest 32 atoms held, in a cell of 1.01 nm² by 22.5 Å, with a dipole correction. Its k-mesh is 2×2 shifted for structures and 3×3 for energies, which are extrapolated from a Gaussian smearing of 0.2 eV. Each energy had a search for lower electronic states. rev-vdW-DF2's also tested for a magnet, and the other methods have spin only where it found one. Wavenumbers are with the slab held still, so by the reduced mass the stretch of a bond to one of its atoms is too low, by up to about half where that atom is much the lighter. Reactants and products are each at their lowest found, and apart, from runs that aren't among those timed here. Free molecules and solids were relaxed in rev-vdW-DF2 too, in cells and meshes of their own, and each method has one cutoff for them and the slab. Atoms count as bonded within 1.22 times the sum of their covalent radii plus 0.1 Å, and hollows of different stacking aren't told apart.", "search": "The learned potential PET-MAD began 18 scans and 40 guesses with the bonds half made, and refined the lowest, which it also tried at 24 other places. Another learned potential climbed from 32 copies of the lowest tops. DFT tried 4 of the lowest paths, and a lower one may exist. Moves between sites and conformers are taken to be faster than the step. One calculator jumped between all these structures, which is the likely cause of any warning on its trajectory's energy.", "known_errors": ["Against 15 barriers of small molecules on Ru, Rh, Ir and NiAl, derived from measurements (three are those of functionals that match molecular beams, one of them RPBE), the mean absolute error was 0.41 eV (46% of the mean size) in rev-vdW-DF2, 0.50 (55%) in r²SCAN+rVV10, 0.35 (39%) in optB88-vdW and 0.16 (18%) in RPBE. On average rev-vdW-DF2 put the 7 from the gas 0.56 eV (77%) too low, the 5 splittings on the surface 0.29 eV (31%) too low and the 3 recombinations 0.28 eV (22%) too high. In rev-vdW-DF2, 29 differences between them of over 0.2 eV (0.87 on average) were 58% off, and 86% had the right sign. So rev-vdW-DF2 missed our pass mark (0.2 eV and 25%, with differences under 50% off and 85% right in sign). RPBE met it. Trends between faces are barely tested. No measured case had a halogen, a precursor or a large ligand, or was on Mo or a silicide.", "A random 162 steps were searched again on PET-MAD alone, about three times as hard and from another seed. In rev-vdW-DF2 its top was over 0.1 eV lower (about 14% of a typical barrier) in 24, and that much higher in 11. Only 10 of the lower ones were converged saddles that lead to the products, and those were at most 0.5 eV lower.", "As a test of the program alone, VASP made r²SCAN+rVV10 single points on the same structures for 1099 steps of smaller fragments without spin. Its barriers differed from our DFT code's by a mean 0.004 eV (0.6% of their mean size), and by at most 0.03."], "outcome": "The top is a saddle that was converged on DFT's forces, with a negative curvature along its mode. DFT relaxations from its two sides gave the structures before and after it. Those could stop at 0.05 eV/Å, so either may be a shelf and no true minimum.", "top_above_the_reactants_eV": {"rev-vdW-DF2": 1.14, "r²SCAN+rVV10": 1.28, "optB88-vdW": 1.1, "RPBE": 1.21, "range": "0.18 eV, 15% of their mean size (0.18 eV without RPBE)"}, "top_above_the_free_molecule_eV": {"rev-vdW-DF2": 0.26, "r²SCAN+rVV10": 0.27, "optB88-vdW": 0.25, "RPBE": 0.77, "range": "0.52 eV, 134% of their mean size (0.02 eV without RPBE)", "signs": "agree"}, "reaction_energy_eV": {"rev-vdW-DF2": -0.12, "r²SCAN+rVV10": -0.17, "optB88-vdW": -0.13, "RPBE": 0.07, "range": "0.24 eV, 196% of their mean size (0.05 eV without RPBE)", "signs": "differ, but only by RPBE's"}, "rates": {"about": "By transition-state theory, at kT/h over the highest in free energy of the top and the two sides, with no tunnelling, diffusion or count of equivalent paths. Where two fragments meet, a constant is per site, and is to be multiplied by both coverages. The adsorbate's atoms vibrate harmonically on a rigid slab, with imaginary modes and those under 50 cm⁻¹ raised to that, which understates the entropy of what is loosely bound.", "°C": [200, 300, 400], "forward": {"rev-vdW-DF2_zero_point_change_to_the_top_eV": -0.25, "rev-vdW-DF2_prefactor_over_the_top_at_300_°C_per_s": "1.8e+12", "log10_rate_constant_per_s": {"rev-vdW-DF2": [2.7, 4.4, 5.6], "r²SCAN+rVV10": [1.2, 3.2, 4.6], "optB88-vdW": [3.1, 4.8, 5.9], "RPBE": [1.9, 3.8, 5.1], "range": [1.9, 1.6, 1.3], "range_without_RPBE": [1.9, 1.6, 1.3]}}, "backward": {"rev-vdW-DF2_zero_point_change_to_the_top_eV": -0.08, "rev-vdW-DF2_prefactor_over_the_top_at_300_°C_per_s": "2.8e+13", "log10_rate_constant_per_s": {"rev-vdW-DF2": [0.7, 3.0, 4.6], "r²SCAN+rVV10": [-1.2, 1.4, 3.3], "optB88-vdW": [1.1, 3.4, 4.9], "RPBE": [2.0, 4.1, 5.6], "range": [3.2, 2.7, 2.3], "range_without_RPBE": [2.3, 2.0, 1.6]}}, "from_the_gas": {"about": "Of an ideal gas that is trapped at every collision, and then either leaves or takes this step, on 15 sites a nm².", "collisions_per_site_and_s_at_10_Pa": [20000.0, 18000.0, 16000.0], "log10_chance_per_collision": {"rev-vdW-DF2": [-4.3, -4.0, -3.7], "r²SCAN+rVV10": [-4.3, -4.0, -3.7], "optB88-vdW": [-4.1, -3.8, -3.6], "RPBE": [-9.7, -8.4, -7.5], "range": [5.6, 4.6, 3.9], "range_without_RPBE": [0.2, 0.2, 0.1]}}}, "in_rev-vdW-DF2": {"apart": {"NH3*": "N to 1 Rh", "H*": "H to 1 Al and 2 Rh", "NH2*": "N to 1 Al and 1 Rh"}, "along_the_path": {"before": {"eV_against_the_top_on_the_structures_mesh": -1.09, "parting_N1–H4_Å": 1.03, "bonded": "N to 1 Al"}, "top": {"eV_against_the_top_on_the_structures_mesh": 0.0, "parting_N1–H4_Å": 1.64, "bonded": "N to 1 Al; H to 1 Rh"}, "after": {"eV_against_the_top_on_the_structures_mesh": -1.15, "parting_N1–H4_Å": 3.23, "bonded": "N to 1 Al and 1 Rh; H to 1 Rh"}}, "at_the_top": {"bonds_to_the_slab_Å": {"N1–Al(s)": [1.9], "H4–Rh(s)": [1.73]}, "own_bonds_Å": {"N1–H2": 1.02, "N1–H3": 1.02}, "bader_charge_e": -0.53, "bader_charges_e": {"N1": -1.29, "H2": 0.36, "H3": 0.36, "H4": 0.04}, "work_function_eV": {"clean": 5.05, "with_it": 4.65}, "d_band_centre_of_the_bonded_atoms_when_clean_eV": -1.61, "largest_move_of_a_slab_atom_Å": 0.28, "wavenumbers_cm-1": "671i 114 193 345 483 525 600 702 1045 1482 3355 3468", "structure_Å": "N1 0.00 0.00 2.12; H2 0.25 -0.78 2.74; H3 -0.14 0.85 2.68; H4 -1.42 -0.24 1.34; Al(s) 0.42 0.07 0.27; Rh(s) -2.23 0.07 -0.16"}}, "notes": ["No barrier was sought between the gas and its adsorbed state."], "run_times": ["a search for a fragment's poses with the learned potential PET-MAD (68 atoms): 73 s on 16 vCPUs (AMD EPYC).", "a search for a step's saddles with the learned potential PET-MAD (68 atoms): 794 s on 16 vCPUs (Intel Xeon).", "rev-vdW-DF2 search for a saddle and its ends in our DFT code, with the learned potential PET-MAD choosing the steps, 2 runs (68 atoms): 325 to 372 s each on 16 vCPUs (AMD EPYC).", "rev-vdW-DF2 relaxation of a slab in our DFT code (64 atoms): 21 s on 16 vCPUs (AMD EPYC).", "rev-vdW-DF2 single point on a slab in our DFT code, with a search for lower electronic states, 3 runs (64 to 68 atoms): 12 to 208 s each on 16 vCPUs (AMD EPYC, Intel Xeon).", "r²SCAN+rVV10 single point on a slab in our DFT code, with a search for lower electronic states, 2 runs (64 to 68 atoms): 55 to 272 s each on 16 vCPUs (AMD EPYC, Intel Xeon).", "optB88-vdW single point on a slab in our DFT code, with a search for lower electronic states, 2 runs (64 to 68 atoms): 19 to 43 s each on 16 vCPUs (AMD EPYC).", "RPBE single point on a slab in our DFT code, with a search for lower electronic states, 2 runs (64 to 68 atoms): 16 to 18 s each on 16 vCPUs (AMD EPYC).", "searches for saddles and their ends with a learned potential, and not DFT (68 atoms): 15 s on one shared H100.", "rev-vdW-DF2 force constants of an adsorbate by finite differences in our DFT code (68 atoms): 244 s on 16 vCPUs (AMD EPYC)."]}